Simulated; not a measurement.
{"material": "amorphous Zr₄₆Sc₂₂Hf₁₈Al₁₄ oxide", "nominal_atomic_percent": {"Al": 4.96, "Hf": 6.38, "O": 64.54, "Sc": 7.8, "Zr": 16.31}, "how_its_cells_were_made": "The learned potential PET-MAD-S 1.6 cooled 6 melts of about 98 atoms (starting temperature 3700 to 4100 K) at 82 to 91 K/ps, with its pressure corrected to DFT's, to 45% of their starting temperature, and then to 300 K in a few ps. VASP, in r²SCAN+rVV10 without spin, then relaxed each glass's atoms and volume at 0 K. Springs kept the hot anions from pairing. So fast a quench leaves more disorder than a real glass has, and the composition may really crystallise or unmix.", "cell": "Number 1 of 6. One cell's values scatter about the glass's.", "atoms_in_the_cell": {"Al": 5, "Hf": 6, "O": 62, "Sc": 7, "Zr": 16}, "structure": {"method": "A learned potential's quench, last relaxed in r²SCAN+rVV10 by our DFT code.", "cubic_cell_side_angstrom": 10.5, "positions_angstrom": {"Al": [[4.85, 1.04, 2.88], [1.05, 9.55, 4.65], [3.97, 9.04, 1.44], [4.75, 2.01, 6.07], [0.55, 1.88, 7.56]], "Hf": [[3.12, 1.99, 9.24], [9.06, 1.6, 0.22], [2.15, 1.9, 4.56], [8.5, 4.59, 2.08], [8.54, 5.39, 7.46], [0.0, 4.35, 4.63]], "O": [[8.08, 8.38, 10.4], [2.45, 9.93, 1.02], [9.86, 5.51, 0.9], [4.32, 6.08, 4.47], [3.94, 2.96, 7.62], [2.68, 2.43, 0.61], [4.28, 7.86, 0.12], [1.66, 5.9, 2.71], [6.85, 5.26, 6.25], [2.44, 8.32, 8.41], [7.45, 6.77, 8.48], [2.24, 0.14, 5.53], [10.22, 8.66, 8.33], [4.34, 4.85, 1.81], [3.9, 0.16, 9.49], [9.91, 1.22, 6.34], [3.64, 3.07, 5.19], [1.2, 8.39, 3.29], [5.29, 2.55, 9.63], [1.3, 3.34, 3.38], [9.05, 3.24, 3.58], [6.88, 5.54, 0.99], [6.73, 7.12, 4.22], [0.09, 0.19, 0.25], [6.22, 2.83, 6.53], [9.04, 8.22, 2.45], [1.81, 8.22, 5.79], [0.67, 0.64, 3.56], [2.05, 5.01, 0.09], [6.8, 4.66, 3.28], [1.3, 7.62, 0.2], [1.55, 3.24, 8.47], [5.1, 0.89, 4.63], [0.1, 2.76, 0.91], [7.41, 0.19, 7.61], [5.63, 2.39, 2.2], [4.98, 5.48, 9.59], [7.61, 1.51, 5.19], [1.12, 2.99, 6.02], [9.53, 5.9, 3.6], [7.41, 0.39, 10.4], [3.11, 1.31, 2.89], [1.5, 5.57, 5.48], [4.4, 5.45, 6.95], [7.62, 3.89, 8.46], [8.73, 0.66, 2.14], [7.43, 8.39, 6.35], [1.75, 0.68, 8.24], [4.75, 8.71, 5.98], [4.85, 0.54, 7.11], [2.17, 5.89, 8.04], [9.55, 6.78, 6.18], [7.47, 9.7, 3.97], [7.87, 3.16, 0.8], [9.07, 3.9, 6.07], [5.29, 10.19, 1.83], [3.86, 7.88, 2.77], [10.23, 5.6, 8.47], [6.29, 7.87, 1.66], [9.83, 9.41, 4.99], [6.05, 8.89, 8.95], [9.66, 2.14, 8.79]], "Sc": [[2.47, 4.2, 1.86], [3.21, 9.62, 7.01], [0.32, 4.26, 9.9], [7.3, 3.64, 4.89], [5.58, 6.82, 5.92], [1.32, 9.48, 9.7], [8.29, 2.06, 7.16]], "Zr": [[6.33, 10.05, 5.75], [5.81, 0.35, 9.11], [2.56, 7.03, 4.12], [5.65, 4.24, 7.97], [7.53, 9.49, 1.62], [0.2, 7.14, 1.84], [5.79, 3.68, 0.82], [5.52, 6.34, 2.8], [2.94, 6.62, 9.77], [8.61, 7.78, 4.52], [8.16, 8.75, 8.33], [6.28, 7.15, 10.21], [1.41, 1.07, 1.61], [2.6, 4.35, 6.81], [9.07, 0.69, 4.16], [0.77, 7.19, 7.3]]}}, "density": {"method": "The volume that VASP's r²SCAN+rVV10 gave after the learned potential's quench.", "known_error": "It was 4% from the measured density (root mean square) in 45 oxide glasses and dense films.", "g_per_cm3": 5.7}, "thermal_conductivity": {"method": "Calculated by the harmonic theory of Allen and Feldman, in r²SCAN+rVV10 without spin, by our plane-wave PAW DFT code. That relaxed the cell's atoms again at its volume, to 0.003 eV/Å, and found its force constants by perturbation theory, at 500 eV and Γ. They were interpolated to 4×4×4 wavevectors, with the long-ranged forces of the Born charges. A mode's diffusivity sums its couplings to the others by the heat flux, and we gave that sum's delta function a Gaussian's standard deviation of 1.2 meV, which is four spacings of the lower half of the modes. The modes have Bose–Einstein statistics, and the structure is frozen at every temperature. Anharmonicity, the long free paths of sound waves, any electrons' heat and a film's interfaces are left out.", "known_error": "It usually reads low, and it failed its check on films. For about 55 bulk oxide glasses at room temperature, it gave a median 0.8 of the measured value, and 0.65 to 1.1 for eight in ten. About a quarter of those were measured as diffusivities, which we multiplied by our own heat capacities. For 19 oxide and nitride films the median was 0.8 too, but that range was 0.5 to 1.6, and it predicted the changes between one laboratory's films no better than assuming none. In–Zn and In–Ga–Zn oxides read 0.45 to 0.75, and no oxide of Hf or Zr could be checked. Other temperatures are nearly unchecked, and the cold values can be much lower still, as Si₃N₄'s was at 100 K.", "at_300_k_w_per_m_k": 1.01, "along_x_y_and_z_at_300_k_w_per_m_k": [1.03, 1.0, 0.99], "by_temperature_w_per_m_k": {"100 K": 0.462, "150 K": 0.674, "200 K": 0.827, "250 K": 0.933, "300 K": 1.01, "400 K": 1.1, "500 K": 1.15, "600 K": 1.18}}, "dielectric_response": {"method": "Perturbation theory in r²SCAN+rVV10 by our DFT code, on a shifted 2×2×2 mesh, with the ions' part from the harmonic modes at Γ. One soft mode can dominate that part in a cell.", "known_error": "These weren't themselves checked against measurements. In 356 oxide cells both constants were a median 2% above those of a method in VASP, whose static constant erred by about 25% against measured oxides. That one was 1.6 to 1.8 times too high for five of nine films with much La or Zr, and only 0.4 to 0.6 of the four highest measured constants, those of Nb₂O₅, SrTa₂O₆, LaLuO₃ and a bismuth borate.", "electronic_dielectric_constant": 4.37, "static_dielectric_constant": 20.6, "mean_born_charges_e": {"Al": 3.06, "Hf": 5.0, "O": -2.48, "Sc": 3.89, "Zr": 5.09}}, "run_times": ["r²SCAN+rVV10 relaxation, perturbation theory with a field and Allen–Feldman sums in our DFT code (96 atoms): 428 s on 16 vCPUs (AMD EPYC)."]}